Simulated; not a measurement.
{"material": "amorphous Dy₀.₇Zr₀.₃O₁.₄₁N₀.₁₆ on InSb", "family": "amorphous insulators on silicon, germanium and other cubic channels", "design": {"channel": "InSb", "host": "Dy", "guest": "Zr", "share": 0.3, "nitrogen": 0.1}, "what": "one periodic stack of amorphous Dy₀.₇Zr₀.₃O₁.₄₁N₀.₁₆ and InSb(001), with two interfaces", "formula": "Dy47In48Zr20N11O106Sb40", "method": "A stack is periodic, with two abrupt interfaces on InSb(001), and has no native oxide, interlayer, hydrogen or fixed charge. Both of the channel's faces end in In. The insulator has just enough extra anions to take the electrons of the faces' cut bonds. The insulator was melted and quenched between the faces by the learned potential PET-MAD, with every mass set to 25 u, under restraints that keep the channel whole, its back bonds free of anions, the anions apart and the film unpolarised. Then r²SCAN relaxed it for up to about eight steps at one k-point, with the channel's inner planes held, and lined up the two sides by the potentials at their atoms. The insulator's edges are medians over 6 cells of the glass alone, which PET-MAD quenched and r²SCAN relaxed. They are from PBE0 with 1/ε∞ of exact exchange, in one snapshot of PET-MAD's zero-point and 300 K vibrations. The channel's edges are HSE06's at r²SCAN's lattice, with the valence edge raised as spin–orbit coupling raises r²SCAN's. The code is our DFT code, but for the channel's lattice and spin–orbit shift and the glass's ε∞, which are VASP's.", "check_against_measurements": {"summary": "This method failed its check, against internal photoemission from one group on 12 channels and photoemission from seven groups on silicon. Between channels, a change in the insulator's conduction edge over the channel's valence edge was 0.68 eV off (root mean square), where 0.5 was allowed and predicting no change gives 0.70. A change of insulator was 0.69 eV off for electrons, against 0.64, and 0.87 for holes, against 0.92. Without silica, both were about twice as far off as predicting no change. Against internal photoemission, the conduction edges of insulators other than silica lay 0.5 eV too low on silicon, on average, and 0.5 eV too high on germanium. Barriers for holes were 0.7 eV too high on average, and Al₂O₃'s and HfO₂'s on silicon 0.9 to 2.3 eV too high. Nine of the alloy channels weren't compared, SiGe among them. The channel's gap, which the barrier for electrons subtracts, is unchecked, as are the density, the permittivity and the bonds.", "properties": {}}, "known_limit": "Where our DFT code holds a lanthanide's 4f shell in the core, it uses pslibrary's PAW files with an added f projector. That projector was set by agreement with VASP, so a repeat in VASP isn't wholly independent.", "caveats": ["The potential feels no long-range field, and it sets where the ions near the interface end up, and so the interface's dipole. Melting eight pairs again in r²SCAN moved their mean barriers by up to 0.7 eV, and the standard errors leave that out.", "A stack has a gap if r²SCAN gives it over 0.3 eV at its one k-point. The others are averaged in, and the mean is unsound if they are the majority.", "The learned potential treated Dy as Y. DFT has Dy with its 4f shell in the core, so the edges leave out any 4f levels.", "By our own rule, a cell is partly crystallised if its cations' strongest Bragg peak is over half a perfect crystal's. Glassy ones have 0.15 to 0.4 of it, and some lie between.", "The hybrid's gaps of these glasses can miss those of real films by about 2 eV either way. Silica's is 9.9 eV against a measured 8.9 (Afanas'ev and Stesmans, 2000)."], "caution": "Some of these results are doubtful; see the notes after them.", "this_stack": {"electron_barrier_ev": 3.047, "hole_barrier_ev": 1.559, "r2scan_gap_at_one_k_point_ev": 0.083}, "mean_of_all_stacks": {"electron_barrier_ev": 2.885, "hole_barrier_ev": 1.721, "percent_with_a_gap": 80.0}, "partly_crystallised": false, "strongest_bragg_peak_of_the_cations": 0.206, "mean_atom_of_the_channel_faces": {"bonds_to_insulator_anions": 2.0, "bonds_to_insulator_cations": 0.125, "bonds_along_the_face": 0.125, "share_with_under_four_bonds": 0.0}, "largest_force_left_ev_angstrom": 0.208, "quench_ps": 13.8, "structure_from_learned_potential": {"lattice_angstrom": [[13.113, 0.0, 0.0], [0.0, 13.113, 0.0], [0.0, 0.0, 34.236]], "sites_fractional": [["In", 0.0282, 0.0242, 0.4854], ["In", 0.2276, 0.2287, 0.4833], ["In", 0.9995, 0.5033, 0.4825], ["In", 0.2724, 0.7921, 0.5001], ["In", 0.4789, 0.9863, 0.4613], ["In", 0.7953, 0.3048, 0.4892], ["In", 0.539, 0.5409, 0.4773], ["In", 0.743, 0.732, 0.4704], ["Sb", 0.1274, 0.3782, 0.4349], ["Sb", 0.3643, 0.1401, 0.4276], ["Sb", 0.1314, 0.8724, 0.4396], ["Sb", 0.374, 0.643, 0.4387], ["Sb", 0.6332, 0.3751, 0.4365], ["Sb", 0.879, 0.1374, 0.4405], ["Sb", 0.6314, 0.8725, 0.4264], ["Sb", 0.8851, 0.6207, 0.426], ["In", 0.9996, 0.2515, 0.3854], ["In", 0.2441, 0.9953, 0.3845], ["In", 0.0084, 0.7572, 0.3841], ["In", 0.2595, 0.5081, 0.3867], ["In", 0.5073, 0.259, 0.3836], ["In", 0.7616, 0.011, 0.385], ["In", 0.4956, 0.7451, 0.3826], ["In", 0.7482, 0.498, 0.3832], ["Sb", 0.125, 0.125, 0.3351], ["Sb", 0.375, 0.375, 0.3351], ["Sb", 0.125, 0.625, 0.3351], ["Sb", 0.375, 0.875, 0.3351], ["Sb", 0.625, 0.125, 0.3351], ["Sb", 0.875, 0.375, 0.3351], ["Sb", 0.625, 0.625, 0.3351], ["Sb", 0.875, 0.875, 0.3351], ["In", 0.0, 0.0, 0.2873], ["In", 0.25, 0.25, 0.2873], ["In", 0.0, 0.5, 0.2873], ["In", 0.25, 0.75, 0.2873], ["In", 0.5, 0.0, 0.2873], ["In", 0.75, 0.25, 0.2873], ["In", 0.5, 0.5, 0.2873], ["In", 0.75, 0.75, 0.2873], ["Sb", 0.125, 0.375, 0.2394], ["Sb", 0.375, 0.125, 0.2394], ["Sb", 0.125, 0.875, 0.2394], ["Sb", 0.375, 0.625, 0.2394], ["Sb", 0.625, 0.375, 0.2394], ["Sb", 0.875, 0.125, 0.2394], ["Sb", 0.625, 0.875, 0.2394], ["Sb", 0.875, 0.625, 0.2394], ["In", 0.0, 0.25, 0.1915], ["In", 0.25, 0.0, 0.1915], ["In", 0.0, 0.75, 0.1915], ["In", 0.25, 0.5, 0.1915], ["In", 0.5, 0.25, 0.1915], ["In", 0.75, 0.0, 0.1915], ["In", 0.5, 0.75, 0.1915], ["In", 0.75, 0.5, 0.1915], ["Sb", 0.125, 0.125, 0.1436], ["Sb", 0.375, 0.375, 0.1436], ["Sb", 0.125, 0.625, 0.1436], ["Sb", 0.375, 0.875, 0.1436], ["Sb", 0.625, 0.125, 0.1436], ["Sb", 0.875, 0.375, 0.1436], ["Sb", 0.625, 0.625, 0.1436], ["Sb", 0.875, 0.875, 0.1436], ["In", 0.9964, 0.0038, 0.0958], ["In", 0.2635, 0.2419, 0.0941], ["In", 0.9972, 0.4993, 0.0962], ["In", 0.2493, 0.7566, 0.0944], ["In", 0.5001, 0.0018, 0.0925], ["In", 0.7489, 0.251, 0.093], ["In", 0.4993, 0.4997, 0.0946], ["In", 0.753, 0.7483, 0.096], ["Sb", 0.1387, 0.3833, 0.0523], ["Sb", 0.3843, 0.1272, 0.0387], ["Sb", 0.1304, 0.8918, 0.0475], ["Sb", 0.3874, 0.641, 0.0481], ["Sb", 0.6291, 0.3886, 0.0438], ["Sb", 0.8627, 0.1094, 0.0462], ["Sb", 0.637, 0.8756, 0.0474], ["Sb", 0.87, 0.6192, 0.0483], ["In", 0.0255, 0.2269, 0.0181], ["In", 0.2316, 0.0197, 0.9902], ["In", 0.0055, 0.7476, 0.0089], ["In", 0.2256, 0.5512, 0.0093], ["In", 0.5132, 0.2672, 0.9902], ["In", 0.7799, 0.9383, 0.9881], ["In", 0.5472, 0.727, 0.9968], ["In", 0.7017, 0.5672, 0.9957], ["Zr", 0.5842, 0.2457, 0.8922], ["N", 0.3037, 0.9933, 0.9354], ["Dy", 0.6763, 0.8522, 0.7745], ["Zr", 0.8184, 0.5703, 0.5319], ["O", 0.0001, 0.0738, 0.6801], ["O", 0.5057, 0.3775, 0.7649], ["Zr", 0.8882, 0.5581, 0.913], ["O", 0.3199, 0.3533, 0.8046], ["O", 0.2285, 0.1144, 0.6865], ["Dy", 0.2999, 0.6375, 0.8263], ["O", 0.4646, 0.9709, 0.8603], ["Zr", 0.216, 0.5647, 0.6548], ["O", 0.8518, 0.6233, 0.7814], ["N", 0.067, 0.7619, 0.6135], ["O", 0.515, 0.2372, 0.8381], ["O", 0.2464, 0.3321, 0.535], ["Dy", 0.0782, 0.9285, 0.6579], ["O", 0.7453, 0.4891, 0.5721], ["O", 0.4145, 0.4018, 0.5934], ["O", 0.6457, 0.7838, 0.6196], ["O", 0.6685, 0.1983, 0.6989], ["Dy", 0.3536, 0.2499, 0.5774], ["O", 0.6774, 0.3296, 0.6189], ["Dy", 0.7985, 0.3287, 0.9455], ["O", 0.1149, 0.918, 0.7266], ["Dy", 0.3158, 0.4614, 0.7507], ["O", 0.9321, 0.2094, 0.7414], ["Dy", 0.4863, 0.6826, 0.574], ["O", 0.6216, 0.5012, 0.8218], ["O", 0.9665, 0.283, 0.9657], ["Dy", 0.4995, 0.9761, 0.9246], ["O", 0.7373, 0.4662, 0.7398], ["Dy", 0.2475, 0.7774, 0.6028], ["O", 0.4892, 0.801, 0.945], ["Zr", 0.2483, 0.2803, 0.6791], ["Dy", 0.1987, 0.406, 0.8451], ["O", 0.8388, 0.9413, 0.8726], ["N", 0.128, 0.2204, 0.7832], ["Zr", 0.3198, 0.0655, 0.6437], ["O", 0.3297, 0.2892, 0.7288], ["O", 0.8357, 0.47, 0.6537], ["Dy", 0.0968, 0.1141, 0.8428], ["Dy", 0.5815, 0.3996, 0.5715], ["Zr", 0.3575, 0.4378, 0.9232], ["O", 0.2342, 0.8999, 0.843], ["O", 0.0504, 0.0262, 0.6053], ["Zr", 0.766, 0.0446, 0.9061], ["Dy", 0.719, 0.365, 0.6799], ["O", 0.0647, 0.9891, 0.7992], ["O", 0.4651, 0.1285, 0.7637], ["O", 0.9994, 0.3814, 0.6037], ["Dy", 0.8605, 0.0086, 0.8083], ["O", 0.7215, 0.3328, 0.8823], ["O", 0.5678, 0.0325, 0.5934], ["O", 0.0474, 0.2365, 0.89], ["Dy", 0.8291, 0.3345, 0.5896], ["O", 0.7983, 0.5578, 0.8603], ["O", 0.5139, 0.2406, 0.5599], ["O", 0.0723, 0.7564, 0.7788], ["O", 0.2645, 0.1534, 0.8506], ["O", 0.302, 0.9787, 0.7761], ["Dy", 0.455, 0.4897, 0.649], ["Dy", 0.8404, 0.1227, 0.6996], ["O", 0.9175, 0.4049, 0.9036], ["O", 0.5516, 0.3914, 0.6877], ["O", 0.741, 0.0245, 0.5476], ["O", 0.1024, 0.8123, 0.9249], ["O", 0.0072, 0.5477, 0.9488], ["O", 0.8956, 0.0171, 0.947], ["O", 0.5492, 0.8127, 0.5427], ["Dy", 0.9415, 0.8325, 0.7419], ["Dy", 0.4383, 0.9426, 0.5547], ["N", 0.8888, 0.4154, 0.5178], ["Dy", 0.7752, 0.8652, 0.659], ["Zr", 0.9634, 0.6961, 0.6529], ["O", 0.4363, 0.7473, 0.8417], ["O", 0.3139, 0.6894, 0.5458], ["O", 0.7952, 0.7447, 0.5298], ["Dy", 0.7881, 0.4816, 0.7997], ["N", 0.1305, 0.127, 0.5182], ["Zr", 0.7738, 0.6423, 0.7224], ["O", 0.1389, 0.6732, 0.99], ["Dy", 0.3346, 0.7033, 0.722], ["O", 0.668, 0.7621, 0.8286], ["O", 0.6385, 0.2642, 0.9515], ["O", 0.4241, 0.5711, 0.9419], ["O", 0.2312, 0.9429, 0.6303], ["O", 0.9201, 0.3742, 0.8083], ["O", 0.636, 0.6647, 0.7621], ["O", 0.9982, 0.4441, 0.731], ["Zr", 0.9792, 0.4106, 0.671], ["O", 0.1906, 0.5259, 0.7963], ["O", 0.7185, 0.2578, 0.5414], ["Zr", 0.3878, 0.8849, 0.8217], ["Dy", 0.4689, 0.4063, 0.8269], ["Zr", 0.5583, 0.6503, 0.8182], ["O", 0.8493, 0.8453, 0.796], ["N", 0.2846, 0.7326, 0.8975], ["Dy", 0.6247, 0.0855, 0.6518], ["Dy", 0.3156, 0.1749, 0.9105], ["N", 0.6692, 0.9776, 0.9442], ["O", 0.9157, 0.7109, 0.8931], ["Dy", 0.5061, 0.261, 0.7246], ["O", 0.0507, 0.5535, 0.6547], ["Dy", 0.3042, 0.1945, 0.7896], ["O", 0.1677, 0.1974, 0.5972], ["Dy", 0.957, 0.7825, 0.5596], ["Dy", 0.0772, 0.3954, 0.9294], ["O", 0.1107, 0.13, 0.977], ["Dy", 0.5623, 0.0765, 0.8184], ["O", 0.9365, 0.1979, 0.5784], ["Dy", 0.6977, 0.8605, 0.5619], ["O", 0.943, 0.8458, 0.6756], ["Dy", 0.9505, 0.8719, 0.916], ["O", 0.2219, 0.8917, 0.5508], ["Dy", 0.0648, 0.5945, 0.7547], ["O", 0.2041, 0.5737, 0.7194], ["Zr", 0.1663, 0.8786, 0.782], ["Zr", 0.9986, 0.1324, 0.9323], ["O", 0.6357, 0.9434, 0.6824], ["O", 0.3575, 0.2202, 0.6408], ["O", 0.1104, 0.5092, 0.8818], ["Zr", 0.4354, 0.6935, 0.9085], ["Dy", 0.1424, 0.6397, 0.9248], ["O", 0.788, 0.0488, 0.6429], ["O", 0.2418, 0.3336, 0.9027], ["O", 0.1846, 0.5246, 0.5958], ["O", 0.3912, 0.3121, 0.9555], ["Dy", 0.0793, 0.276, 0.5539], ["Dy", 0.0262, 0.5407, 0.5858], ["O", 0.5076, 0.9145, 0.7842], ["Dy", 0.8275, 0.7211, 0.837], ["Dy", 0.5149, 0.8538, 0.6539], ["Dy", 0.7257, 0.5956, 0.6271], ["O", 0.3365, 0.4968, 0.8659], ["O", 0.4774, 0.1435, 0.9168], ["O", 0.3273, 0.0718, 0.5803], ["Zr", 0.1705, 0.0308, 0.5676], ["Dy", 0.6533, 0.4956, 0.8892], ["O", 0.6594, 0.585, 0.6868], ["O", 0.5682, 0.5559, 0.6079], ["O", 0.483, 0.5308, 0.5342], ["O", 0.5116, 0.3922, 0.8926], ["Dy", 0.5651, 0.5197, 0.7377], ["O", 0.4138, 0.8291, 0.604], ["O", 0.699, 0.0137, 0.7932], ["O", 0.2259, 0.4951, 0.9521], ["O", 0.3566, 0.6035, 0.616], ["N", 0.0968, 0.3059, 0.6791], ["O", 0.8875, 0.639, 0.5983], ["O", 0.0666, 0.0204, 0.8991], ["O", 0.2909, 0.7715, 0.7819], ["O", 0.6891, 0.591, 0.4955], ["O", 0.8094, 0.6973, 0.6647], ["Zr", 0.2234, 0.8792, 0.9019], ["N", 0.7607, 0.5079, 0.9437], ["Dy", 0.8875, 0.2798, 0.8611], ["O", 0.932, 0.1454, 0.8306], ["O", 0.88, 0.2734, 0.6625], ["O", 0.2471, 0.7127, 0.6658], ["Dy", 0.0278, 0.1893, 0.637], ["O", 0.5557, 0.6268, 0.8791], ["O", 0.8471, 0.184, 0.914], ["Dy", 0.3184, 0.5107, 0.5595], ["O", 0.4189, 0.5646, 0.7073], ["O", 0.7707, 0.7993, 0.7252], ["O", 0.6619, 0.1154, 0.8711], ["O", 0.9806, 0.9442, 0.5351], ["Dy", 0.8847, 0.0319, 0.5797], ["Zr", 0.62, 0.1276, 0.5485], ["O", 0.3803, 0.9061, 0.4965], ["O", 0.8943, 0.8248, 0.9751], ["O", 0.5326, 0.0517, 0.5132], ["Zr", 0.0094, 0.3142, 0.7656], ["Dy", 0.4265, 0.98, 0.7345], ["O", 0.4346, 0.8263, 0.7071], ["O", 0.9527, 0.668, 0.7147], ["O", 0.8447, 0.8713, 0.5969], ["O", 0.9, 0.0052, 0.7435], ["N", 0.9792, 0.6127, 0.5282], ["O", 0.4492, 0.0244, 0.6697], ["Dy", 0.0601, 0.081, 0.7407], ["O", 0.2915, 0.4318, 0.6683], ["N", 0.4279, 0.5738, 0.7907]]}, "structure_after_r2scan": {"lattice_angstrom": [[13.113, 0.0, 0.0], [0.0, 13.113, 0.0], [0.0, 0.0, 34.236]], "sites_fractional": [["In", 0.0258, 0.0266, 0.4882], ["In", 0.2183, 0.2185, 0.4883], ["In", 0.9897, 0.4944, 0.4812], ["In", 0.2649, 0.7767, 0.4995], ["In", 0.4679, 0.9742, 0.4633], ["In", 0.7898, 0.2968, 0.4904], ["In", 0.5332, 0.5306, 0.4769], ["In", 0.7344, 0.727, 0.4689], ["Sb", 0.1275, 0.3728, 0.4363], ["Sb", 0.3592, 0.1351, 0.4307], ["Sb", 0.1266, 0.8717, 0.4394], ["Sb", 0.3725, 0.6376, 0.4371], ["Sb", 0.6307, 0.3694, 0.4353], ["Sb", 0.8777, 0.134, 0.4403], ["Sb", 0.6251, 0.871, 0.4257], ["Sb", 0.8792, 0.62, 0.4242], ["In", 0.0001, 0.2505, 0.3863], ["In", 0.242, 0.9942, 0.3854], ["In", 0.0068, 0.7563, 0.3844], ["In", 0.2554, 0.5033, 0.3871], ["In", 0.5012, 0.2529, 0.3849], ["In", 0.7591, 0.0087, 0.3856], ["In", 0.4932, 0.7428, 0.3823], ["In", 0.7449, 0.4938, 0.383], ["Sb", 0.125, 0.125, 0.3351], ["Sb", 0.375, 0.375, 0.3351], ["Sb", 0.125, 0.625, 0.3351], ["Sb", 0.375, 0.875, 0.3351], ["Sb", 0.625, 0.125, 0.3351], ["Sb", 0.875, 0.375, 0.3351], ["Sb", 0.625, 0.625, 0.3351], ["Sb", 0.875, 0.875, 0.3351], ["In", 0.0, 0.0, 0.2873], ["In", 0.25, 0.25, 0.2873], ["In", 0.0, 0.5, 0.2873], ["In", 0.25, 0.75, 0.2873], ["In", 0.5, 0.0, 0.2873], ["In", 0.75, 0.25, 0.2873], ["In", 0.5, 0.5, 0.2873], ["In", 0.75, 0.75, 0.2873], ["Sb", 0.125, 0.375, 0.2394], ["Sb", 0.375, 0.125, 0.2394], ["Sb", 0.125, 0.875, 0.2394], ["Sb", 0.375, 0.625, 0.2394], ["Sb", 0.625, 0.375, 0.2394], ["Sb", 0.875, 0.125, 0.2394], ["Sb", 0.625, 0.875, 0.2394], ["Sb", 0.875, 0.625, 0.2394], ["In", 0.0, 0.25, 0.1915], ["In", 0.25, 0.0, 0.1915], ["In", 0.0, 0.75, 0.1915], ["In", 0.25, 0.5, 0.1915], ["In", 0.5, 0.25, 0.1915], ["In", 0.75, 0.0, 0.1915], ["In", 0.5, 0.75, 0.1915], ["In", 0.75, 0.5, 0.1915], ["Sb", 0.125, 0.125, 0.1436], ["Sb", 0.375, 0.375, 0.1436], ["Sb", 0.125, 0.625, 0.1436], ["Sb", 0.375, 0.875, 0.1436], ["Sb", 0.625, 0.125, 0.1436], ["Sb", 0.875, 0.375, 0.1436], ["Sb", 0.625, 0.625, 0.1436], ["Sb", 0.875, 0.875, 0.1436], ["In", 0.9966, 0.0024, 0.0952], ["In", 0.2622, 0.2425, 0.0936], ["In", 0.9972, 0.4982, 0.0955], ["In", 0.2495, 0.7554, 0.0933], ["In", 0.4988, 0.0014, 0.0918], ["In", 0.7474, 0.2518, 0.0922], ["In", 0.4985, 0.4997, 0.0934], ["In", 0.7541, 0.7453, 0.0954], ["Sb", 0.1328, 0.3766, 0.0503], ["Sb", 0.3778, 0.1218, 0.0377], ["Sb", 0.123, 0.8832, 0.0452], ["Sb", 0.3826, 0.6366, 0.0451], ["Sb", 0.6211, 0.3809, 0.0414], ["Sb", 0.8564, 0.1038, 0.046], ["Sb", 0.6309, 0.8682, 0.0466], ["Sb", 0.863, 0.6101, 0.0464], ["In", 0.0179, 0.2202, 0.0156], ["In", 0.2233, 0.0129, 0.9882], ["In", 0.9985, 0.7368, 0.0058], ["In", 0.2202, 0.5409, 0.0062], ["In", 0.505, 0.255, 0.9865], ["In", 0.7697, 0.9279, 0.9859], ["In", 0.5432, 0.7199, 0.9937], ["In", 0.6933, 0.5538, 0.9917], ["Zr", 0.5726, 0.2304, 0.8882], ["N", 0.2919, 0.9826, 0.9333], ["Dy", 0.6625, 0.8362, 0.7706], ["Zr", 0.8064, 0.5619, 0.5326], ["O", 0.9794, 0.0648, 0.6843], ["O", 0.4746, 0.3596, 0.7585], ["Zr", 0.8761, 0.5454, 0.9086], ["O", 0.3043, 0.332, 0.802], ["O", 0.1998, 0.0833, 0.6791], ["Dy", 0.2866, 0.6144, 0.8245], ["O", 0.4491, 0.9539, 0.8578], ["Zr", 0.1969, 0.5414, 0.6538], ["O", 0.8374, 0.6102, 0.775], ["N", 0.0542, 0.7107, 0.6046], ["O", 0.5055, 0.2216, 0.8339], ["O", 0.2428, 0.3182, 0.5381], ["Dy", 0.0789, 0.9386, 0.6658], ["O", 0.7228, 0.4684, 0.5672], ["O", 0.4046, 0.3858, 0.5933], ["O", 0.6474, 0.7696, 0.6199], ["O", 0.6461, 0.1778, 0.6962], ["Dy", 0.3479, 0.2323, 0.5813], ["O", 0.6605, 0.31, 0.6165], ["Dy", 0.7883, 0.316, 0.9414], ["O", 0.0944, 0.9059, 0.7308], ["Dy", 0.2993, 0.4371, 0.7481], ["O", 0.9088, 0.1968, 0.7428], ["Dy", 0.4702, 0.6655, 0.5693], ["O", 0.6092, 0.4836, 0.8151], ["O", 0.9544, 0.2722, 0.9632], ["Dy", 0.4883, 0.9649, 0.9211], ["O", 0.7166, 0.4587, 0.7341], ["Dy", 0.2348, 0.7513, 0.6025], ["O", 0.4823, 0.7885, 0.9414], ["Zr", 0.2206, 0.2633, 0.6737], ["Dy", 0.1841, 0.3829, 0.8427], ["O", 0.822, 0.9271, 0.872], ["N", 0.1095, 0.2029, 0.7812], ["Zr", 0.3078, 0.0417, 0.6416], ["O", 0.303, 0.2648, 0.7243], ["O", 0.8099, 0.4496, 0.6492], ["Dy", 0.0812, 0.0989, 0.843], ["Dy", 0.569, 0.3834, 0.5696], ["Zr", 0.3465, 0.4235, 0.9199], ["O", 0.22, 0.8857, 0.8429], ["O", 0.0438, 0.0239, 0.6098], ["Zr", 0.7521, 0.0334, 0.9049], ["Dy", 0.6983, 0.3403, 0.6775], ["O", 0.0427, 0.9695, 0.8024], ["O", 0.4456, 0.1105, 0.7591], ["O", 0.9794, 0.3765, 0.6067], ["Dy", 0.837, 0.9918, 0.8096], ["O", 0.7111, 0.3156, 0.8775], ["O", 0.5562, 0.0193, 0.593], ["O", 0.034, 0.2241, 0.8871], ["Dy", 0.8155, 0.325, 0.5905], ["O", 0.7886, 0.5393, 0.8545], ["O", 0.5018, 0.2242, 0.5578], ["O", 0.0514, 0.7409, 0.7844], ["O", 0.2492, 0.1408, 0.8485], ["O", 0.2866, 0.9571, 0.7754], ["Dy", 0.4406, 0.4783, 0.6469], ["Dy", 0.8178, 0.1064, 0.7019], ["O", 0.906, 0.3916, 0.9003], ["O", 0.5352, 0.3778, 0.6845], ["O", 0.7366, 0.0129, 0.5506], ["O", 0.0885, 0.7957, 0.9216], ["O", 0.9946, 0.5364, 0.9447], ["O", 0.8822, 0.0055, 0.946], ["O", 0.5426, 0.7985, 0.5429], ["Dy", 0.9301, 0.8181, 0.7423], ["Dy", 0.4368, 0.9273, 0.5571], ["N", 0.8808, 0.4104, 0.5167], ["Dy", 0.768, 0.8468, 0.6584], ["Zr", 0.9665, 0.6928, 0.6563], ["O", 0.4225, 0.7275, 0.839], ["O", 0.3053, 0.6694, 0.5435], ["O", 0.7905, 0.7492, 0.5251], ["Dy", 0.7808, 0.4653, 0.7936], ["N", 0.1272, 0.119, 0.5238], ["Zr", 0.7447, 0.625, 0.7198], ["O", 0.1305, 0.6609, 0.9868], ["Dy", 0.3118, 0.6814, 0.722], ["O", 0.6541, 0.7436, 0.8243], ["O", 0.6284, 0.2515, 0.9475], ["O", 0.413, 0.557, 0.9383], ["O", 0.2129, 0.9178, 0.6256], ["O", 0.9135, 0.3608, 0.8029], ["O", 0.6176, 0.6522, 0.7576], ["O", 0.9654, 0.4443, 0.7289], ["Zr", 0.9548, 0.4054, 0.6701], ["O", 0.1796, 0.5037, 0.7938], ["O", 0.7097, 0.2445, 0.5399], ["Zr", 0.3718, 0.8652, 0.8198], ["Dy", 0.4538, 0.3877, 0.8228], ["Zr", 0.5428, 0.633, 0.8148], ["O", 0.8289, 0.8304, 0.7937], ["N", 0.2756, 0.7198, 0.8962], ["Dy", 0.6062, 0.0572, 0.6533], ["Dy", 0.302, 0.1616, 0.9081], ["N", 0.6562, 0.9679, 0.9432], ["O", 0.8967, 0.698, 0.8902], ["Dy", 0.4746, 0.2424, 0.7171], ["O", 0.0331, 0.5377, 0.6537], ["Dy", 0.2853, 0.1754, 0.7862], ["O", 0.1639, 0.2249, 0.6128], ["Dy", 0.9491, 0.7722, 0.5558], ["Dy", 0.0654, 0.3831, 0.9267], ["O", 0.1002, 0.1216, 0.9747], ["Dy", 0.5432, 0.059, 0.8153], ["O", 0.9308, 0.1904, 0.5812], ["Dy", 0.6932, 0.8479, 0.5627], ["O", 0.9417, 0.8415, 0.6727], ["Dy", 0.9363, 0.8578, 0.914], ["O", 0.1955, 0.8588, 0.5488], ["Dy", 0.0516, 0.5774, 0.7562], ["O", 0.1864, 0.5473, 0.7171], ["Zr", 0.1471, 0.8601, 0.7857], ["Zr", 0.9848, 0.121, 0.931], ["O", 0.6221, 0.9158, 0.6836], ["O", 0.3597, 0.1908, 0.6448], ["O", 0.1015, 0.4947, 0.8786], ["Zr", 0.4269, 0.6798, 0.9055], ["Dy", 0.1318, 0.6251, 0.9222], ["O", 0.7726, 0.0263, 0.6438], ["O", 0.2279, 0.3191, 0.9016], ["O", 0.165, 0.4836, 0.5927], ["O", 0.3815, 0.3008, 0.953], ["Dy", 0.0789, 0.2837, 0.5653], ["Dy", 0.0152, 0.5447, 0.5848], ["O", 0.4917, 0.8957, 0.7822], ["Dy", 0.8134, 0.7042, 0.8333], ["Dy", 0.5047, 0.8204, 0.6557], ["Dy", 0.7113, 0.5812, 0.624], ["O", 0.3242, 0.474, 0.862], ["O", 0.4642, 0.1316, 0.9135], ["O", 0.3058, 0.0544, 0.5801], ["Zr", 0.1494, 0.9947, 0.5678], ["Dy", 0.6432, 0.4769, 0.8833], ["O", 0.6317, 0.5863, 0.6828], ["O", 0.5506, 0.5469, 0.6051], ["O", 0.47, 0.5106, 0.5316], ["O", 0.5003, 0.3753, 0.8884], ["Dy", 0.5431, 0.5025, 0.7354], ["O", 0.405, 0.8066, 0.6034], ["O", 0.6795, 0.9978, 0.7899], ["O", 0.2149, 0.4832, 0.9493], ["O", 0.3302, 0.5848, 0.6141], ["N", 0.0714, 0.2966, 0.6878], ["O", 0.8494, 0.6202, 0.5853], ["O", 0.0515, 0.0084, 0.8985], ["O", 0.2708, 0.7509, 0.7819], ["O", 0.6761, 0.5921, 0.495], ["O", 0.8155, 0.6688, 0.6638], ["Zr", 0.212, 0.864, 0.9016], ["N", 0.7473, 0.4954, 0.9387], ["Dy", 0.8785, 0.2682, 0.8565], ["O", 0.916, 0.1269, 0.8292], ["O", 0.8586, 0.2567, 0.6627], ["O", 0.2225, 0.6922, 0.6652], ["Dy", 0.0065, 0.1809, 0.6422], ["O", 0.5422, 0.606, 0.8747], ["O", 0.8361, 0.1719, 0.9108], ["Dy", 0.3037, 0.4873, 0.5591], ["O", 0.3981, 0.5471, 0.7043], ["O", 0.7628, 0.782, 0.7217], ["O", 0.6454, 0.0941, 0.8686], ["O", 0.992, 0.9433, 0.5402], ["Dy", 0.8771, 0.022, 0.5846], ["Zr", 0.6134, 0.1152, 0.5492], ["O", 0.3694, 0.8955, 0.4993], ["O", 0.8839, 0.8127, 0.973], ["O", 0.5314, 0.0326, 0.5139], ["Zr", 0.0015, 0.3021, 0.7574], ["Dy", 0.4089, 0.9575, 0.7332], ["O", 0.4154, 0.8006, 0.7071], ["O", 0.9848, 0.6746, 0.7131], ["O", 0.8434, 0.8558, 0.5958], ["O", 0.8766, 0.9897, 0.7447], ["N", 0.972, 0.6061, 0.5243], ["O", 0.4346, 0.9886, 0.667], ["Dy", 0.0292, 0.0656, 0.7474], ["O", 0.2756, 0.4081, 0.6643], ["N", 0.4129, 0.5556, 0.7871]]}, "definitions": "The barrier for holes is the channel's valence edge less the insulator's, and that for electrons is the insulator's conduction edge less the channel's. By our own rule, the glass's valence edge passes over one filled level for every 20 anions, which in oxides usually puts it 0.2 to 0.7 eV under the highest, and with nitrogen can put it further. Its conduction edge passes over up to as many empty levels that are spread over fewer than ten atoms.", "notes_on_the_results": {"caveats": ["The channel has next to no gap in this calculation, and any that the real one has would lower the barrier for electrons."]}, "run_times": ["r²SCAN and HSE06 on the channel's crystal in our DFT code (8 atoms): 59 s on 16 vCPUs (AMD EPYC).", "melt, quench and vibrations of the glass with PET-MAD, 6 runs (103 atoms): 1,175 to 1,328 s each on 4 vCPUs (Intel Xeon).", "r²SCAN relaxation of the glass in our DFT code, 6 runs (103 atoms): 231 to 883 s each on 16 vCPUs (AMD EPYC, Intel Xeon).", "levels of the glass in our DFT code, once with HSE06 and twice with dielectric-dependent PBE0, 6 runs (103 atoms): 333 to 841 s each on 16 vCPUs (AMD EPYC, Intel Xeon).", "melt and quench of the insulator on the channel with PET-MAD, 10 runs (272 atoms): 705 to 1,383 s each on 16 vCPUs (AMD EPYC, Intel Xeon).", "r²SCAN relaxation of the stack in our DFT code, 10 runs (272 atoms): 564 to 2,180 s each on 16 vCPUs (Intel Xeon)."]}